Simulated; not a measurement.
{"formula": "Y8C3NSe3", "space_group": "R-3m", "property": "relaxed structure and formation energy", "method": {"name": "r²SCAN", "program": "dft", "known_error": "On compounds other than oxides and halides in our tests, it missed measured formation enthalpies by 0.06 eV per atom and volumes by 1.6% on average. Its competing phases and elements may have used any of our builds. Put on one zero, their energies agreed within 0.13 meV per atom in nine of ten, but about one magnetic run in fifty ended in another state."}, "notes": ["A learned potential took the relaxation's first steps, and DFT finished it. No distortion of lower symmetry was looked for, except any that an order of spins or orbitals brings, so the crystal may be unstable against one.", "The hull is built from a list of measured and predicted phases of these elements, in the same method. Most of those were relaxed by a learned potential and then loosely by DFT, which in a few left the potential's cell as it was.", "In our tests the cohesive energies of 22 transition metals missed by 0.4 eV per atom on average, and a compound carries its elements' errors in proportion.", "The states at the Fermi level are averaged over about 0.1 eV.", "A label such as Y1 counts that element's sites, in the structure's order.", "Our list of phases has no other structure of this formula, so none was compared."], "values": {"formation_energy_eV_per_atom": -1.358, "energy_above_hull_meV_per_atom": 31, "cohesive_energy_eV_per_atom": 5.9, "band_gap_eV": 0.0, "states_at_fermi_level_per_eV_per_atom": 0.25, "unenhanced_sommerfeld_coefficient_mJ_per_K2_per_mol_of_atoms": 0.58, "density_g_per_cm3": 5.34, "volume_Å3_per_atom": 20.7, "magnetic_order": "none", "dimensions_of_bonding": 3, "is_polar": false, "nearest_neighbours_Å": {"Y–C": 2.51, "Y–N": 2.54, "Y–Se": 2.88}, "neighbours": {"Y1": "3 C at 2.52 Å, 3 Se at 2.88 Å and 3 Y at 3.40 Å [YC₃Se₃ octahedron, angles 80 to 95°]", "Y2": "2 C at 2.51 Å, 1 N at 2.54 Å, 2 Se at 2.89 Å and 9 Y at 3.40 to 3.75 Å", "C": "6 Y (4 at 2.51 and 2 at 2.52 Å)", "N": "6 Y at 2.54 Å", "Se": "6 Y (2 at 2.88 and 4 at 2.89 Å)"}, "lowest_mixture_of_other_formulas": [{"formula": "Y2CSe", "space_group": "R-3m", "share_of_atoms": 0.8, "formation_energy_eV_per_atom": -1.41, "structure_is_from": "Alexandria"}, {"formula": "YN", "space_group": "Fm-3m", "share_of_atoms": 0.133, "formation_energy_eV_per_atom": -1.959, "structure_is_from": "the Materials Project"}, {"formula": "Y", "share_of_atoms": 0.067}], "energy_above_that_mixture_meV_per_atom": 31}, "structure": {"cell": {"a": 7.431, "c": 19.479}, "sites": [["Y", "6c", 0, 0, 0.2347], ["Y", "18h", 0.165, 0.835, 0.0986], ["C", "9d", 0.5, 0, 0.5], ["N", "3b", 0, 0, 0.5], ["Se", "9e", 0.5, 0, 0]], "relaxed_in": "r²SCAN", "before_relaxation": {"source": "a calculated one from the Alexandria database", "space_group": "R-3m", "cell": {"a": 7.436, "c": 19.622}, "sites": [["Y", "6c", 0, 0, 0.2346], ["Y", "18h", 0.1655, 0.8345, 0.0991], ["C", "9d", 0.5, 0, 0.5], ["N", "3b", 0, 0, 0.5], ["Se", "9e", 0.5, 0, 0]]}}, "notes_on_the_results": {"notes": ["Through its 3 C and 3 Se, Y1 shares edges with 12 Y, and corners with 6 Y (Y–C/Se–Y 180°). Through its 2 C, 1 N and 2 Se, Y2 shares edges with 8 Y, and corners with 9 Y (Y–C/Se/N–Y 94 to 180°).", "The formation energy is relative to hcp Y (ferromagnetic in r²SCAN, unlike the real metal; the moments lower that metal by about 40 meV per Y atom), graphite, N₂ molecules and trigonal Se.", "No lower state came from starting with parallel spins."]}, "run_times": {"relaxation_and_ground_state": ["The learned potential PET-MAD, first guess at the structure, which DFT may not use (15 atoms): 10 s on 4 vCPUs (AMD EPYC).", "r²SCAN single point, 4 runs (15 atoms): from 13 s (5×5×5 k-mesh, light settings) to 23 s (5×5×5 k-mesh, spin-polarised, light settings) on 4 vCPUs (AMD EPYC), summing to 76 s.", "r²SCAN single point (15 atoms, 7×7×7 k-mesh): 9 s on 16 vCPUs (AMD EPYC).", "r²SCAN relaxation (15 atoms, 5×5×5 k-mesh, 4 steps): 8 s on 16 vCPUs (AMD EPYC).", "r²SCAN single point with band energies (15 atoms, 162 k-points, bands at 101 k-points): 15 s on 16 vCPUs (AMD EPYC).", "Together these used 14 vCPU-minutes."]}}